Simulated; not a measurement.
{"formula": "Sr3Ca2P3", "space_group": "P6_3/mcm", "property": "a calculation that gave no result", "of": {"calculation": "magnetocrystalline anisotropy", "settings": {"functional": "r2SCAN", "self-consistent": false}}, "method": {"name": "magnetocrystalline anisotropy, for the crystal as relaxed in r²SCAN+rVV10", "program": "dft"}, "notes": ["The remaining notes are on the crystal's structure and ground state.", "r²SCAN+rVV10 can choose the wrong magnetic order, or give one to a crystal that really has none."], "caution": "The crystal's structure or ground state is in some doubt; see the notes after the results.", "structure": {"cell": {"a": 8.629, "c": 6.759}, "sites": [["Sr", "6g", 0.2573, 0, 0.25], ["Ca", "4d", "1/3", "2/3", 0], ["P", "6g", 0.607, 0, 0.25]], "relaxed_in": "r²SCAN+rVV10", "starting_structure": "a calculated one from the Alexandria database"}, "ground_state": {"method": "r²SCAN+rVV10", "program": "dft", "energy_above_hull_meV_per_atom": 34, "magnetic_order": "ferromagnetic", "kind_of_order_is_decided_in_this_method": false}, "notes_on_the_results": {"notes": ["The anisotropy is not settled, since in r²SCAN the moments shrink to 0.06 μB or less, from 0.06 in the ground state.", "The remaining notes are on the crystal's structure and ground state.", "The magnetic order is undecided, since a rougher run with opposed spins, which are slight within the atomic spheres, ended near or below parallel spins and wasn't followed up.", "In r²SCAN+rVV10, a gap as narrow as this crystal's is often half the real one, or less."]}, "run_times": {"this_calculation": ["r²SCAN single point with force-theorem magnetic anisotropy, stopped by an error (16 atoms, 4×4×4 k-mesh, spin-polarised): 36 s on 16 vCPUs (AMD EPYC).", "r²SCAN single point (16 atoms, 4×4×4 k-mesh, spin-polarised): 18 s on 4 vCPUs (AMD EPYC).", "Together these used 11 vCPU-minutes."]}}